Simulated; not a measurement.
{"film": "amorphous In–Si–Zn oxide (In:Si:Zn = 3:1:2)", "defect": "one added H", "series": "Added H atoms in amorphous In–Si–Zn oxide (In:Si:Zn = 3:1:2), from site to site", "method": "Plane-wave PAW DFT in our DFT code, at the one k-point (¼, ¼, ¼) and at the film's own fixed lattice. r²SCAN found the structures, with the middle of a smooth cutoff at 330 eV in the searches and then at 540 eV. HSE06, DD-PBE0 and HISS are single points at those structures, at 510 eV. DD-PBE0 has 1/ε∞ = 0.282 of exact exchange, by the film's calculated ε∞, and HISS is a double range-separated hybrid. An even number of electrons was relaxed without spin, and then tested for a lower magnetic state in r²SCAN, but in the hybrids only at saddles with a narrow gap. \"HSE06, relaxed\" is no single point, but has each structure converged again in HSE06. At each charge DFT relaxed starting structures about the site, and for a full shell that stayed there a learned potential proposed more. The lowest form at the site was taken, which needn't be the lowest in the cell. Where hops were searched, it then settled, step by step, into any lower minimum that it reaches with its electrons kept, either over less than 0.2 eV or, if that minimum is no hop away, by a way no higher than its lowest hop. Values are for the settled form unless they say otherwise. H was searched throughout one sphere, of radius 3.5 Å about an O, so its forms lie at different places. At +1 it's a hydroxyl. At −1 it was searched as H⁻ on metal, and separately as a hydroxyl beside two electrons that metals trap within 4.2 Å of the H, and a level takes the lower of those in each method unless it says otherwise. That second search mostly began by drawing two metals together as the O between them made way, or by making room for a lone pair on any Sn, Sb or Ge. It had no learned potential, hops or settling, so how fast its form arises is unknown, and charge 0 wasn't started from it. A hop moves an O or H by over 1.5 Å to another site, or changes what an H is bonded to. It keeps any trapped electrons at every minimum and saddle on its way, and in r²SCAN has a barrier back of at least 0.15 eV. Its barrier is r²SCAN's highest saddle over the start, with no zero-point energy or correction for images. Where it has several, those within 0.1 eV of that one were tested too, and some lower ones, as where its prefactor is large. Its rate adds the waiting time over any of them that lengthens the wait by a quarter or more in some method. An untested one may still be the slowest. A rate is along that one way, and counts no time in any minimum but the start. A hop's end may fall further. A single hop may be undone, so these aren't the activation energies of diffusion. Climbing-image nudged elastic bands (NEBs) ran towards the likeliest neighbouring minima. A saddle was sought at each hump, and any that converged was relaxed down both sides, until saddles, or NEBs with no hump, joined the two ends, or a few rounds had run. The lowest hops found are given, with each sort of end in turn. Rates are from harmonic transition-state theory with quantum modes and no thermal expansion, times Skodje and Truhlar's tunnelling factor for a parabolic barrier. A prefactor is one saddle's rate divided by exp(−barrier/kT), so it includes the zero-point energy, which the barrier leaves out. Every method's rate has r²SCAN's prefactor, in which any other mode within 15 cm⁻¹ of zero counts as 15. The modes are the whole cell's, at the lower cutoff. Structures and charges are r²SCAN's. A metal counts as bonded to O and to H within 2.65 and 2.45 Å for In, 2.15 and 1.95 Å for Si and 2.5 and 2.25 Å for Zn. A bond to O is broken or made if it passes that by 0.15 Å on both sides. Coordinates are in Å from the O, the vacant site, the H or the middle of two H.", "film's_making": "The film is modelled by 6 cubic and periodic cells of 145 atoms, with no surface and no hydrogen of their own. They're fully oxidised (In at +3, Si at +4, Zn at +2), so no cation dopes them, and they have no carriers. A learned potential cooled each from a melt, at 30 K/ps from 1,900 to 700 K, at no pressure. Its cations began mixed at random, and cells so small can't show whether they would separate. r²SCAN relaxed the cells to zero pressure, though a cube keeps a shear stress, mostly of 1 to 2 GPa, and aged them: it put a vacancy (neutral, and +2) or a proton at each O, or a hydride beside each metal atom, relaxed, undid that and relaxed again, and kept forms that were over 0.04 eV lower with no O–O or metal–metal bond. A wider search can still find lower ones. A sputtered or ALD film isn't made so, and its structure may differ.", "known_errors": "A random sample of defects was repeated, across some tens of amorphous oxides of In or Sn with various other cations. At the same structures, 55 r²SCAN barriers differed in VASP by 0.04 eV (root mean square; 5% of their mean). Against the RPA at the same structures, 227 barriers differed by 14% of their mean in r²SCAN, 8% in HSE06, 7% in DD-PBE0 and 18% in HISS (root mean squares). On average r²SCAN's were 7% lower, and HISS's 7% higher. The following tests are of the same methods in amorphous In–Ga–Zn oxides, and not in this film. At 34 sites r²SCAN's search was repeated with twice the effort and another seed. Of their 50 lowest barriers, 37 stayed within 0.05 eV. The rest moved by a median of 24%, and three several-fold, mostly as the defect began in another form. At the full cutoff and with opposite finite differences, 12 hops' r²SCAN prefactors moved by 0.08 of a decade (root mean square; 20%), but the harmonic approximation itself wasn't tested. Converged again in cells eight times as large, in r²SCAN at the lower cutoff, 61 barriers moved by 0.10 eV (root mean square; 12% of their mean), and most where the defect rearranges the film widely. Nine more had saddles whose filled level lay over r²SCAN's conduction edge or within 0.3 eV of it, and at least four of those ionised. Even with their electrons kept at the defect, the nine fell by 25% on average (17% in HSE06 at those structures), and two by over 75%. ", "lab_check": "Nothing that this method gives for defects in this film has been checked against measurements. Against six measured amorphous oxides with Sn or Mg, HSE06's gaps were on average 31% too narrow, and HISS's and DD-PBE0's 12 and 15% off (root mean squares). What follows is of the same method in oxides of In, Ga and Zn alone. We found no measurement of single hops in a film, or of H⁻'s, so only H⁺'s long-range diffusion was tested. For H⁺ in crystalline In₂O₃, HSE06's diffusivity at 450 °C was 6 times the measured one, within our bar of 30 times, but its activation energy was 44% (0.21 eV) too high, which misses our bar of 25%. In amorphous InGaZnO₄, HSE06's diffusivity (a geometric mean of eight cells) was off from four measured ones by a factor of 12 (from the logarithms' root mean square), within the bar of 30, being about 12 times too low at 100 °C and 19 times too high at 400. Its activation energy was 54% (0.44 eV) over the slope through those four, which misses the bar of 25%, and the other methods' were 46 to 68% over. The search was widened after the first comparison, in which HSE06 had a factor of 14 and 61%. The four are from one study, by way of a later paper's figure, of films rich in H whose ratio we took to be 1:1:1, and don't lie on one line: deuterium's slope up to 200 °C is 0.89 eV, and H's from 300 °C is 1.29. In crystalline ZnO, where we set no bar as measured slopes disagree, HSE06's diffusivity at 300 °C was about 85 times two measured ones, which traps may lower. Models of films' anneals and transistors' drift that were built on like calculations have missed their tests against measurements.", "cell": {"atoms": "In30 Si10 Zn20 O85", "side_Å": 12.19, "film's_density_g/cm³": 5.81}, "site": "cell 4, site 113, an O that was chosen at random, apart from its cell's others", "charges": [{"charge": "+1", "start": {"hydrogen_is": "a hydroxyl", "hydrogen": [{"nearest_O_Å": 0.986, "next_O_Å": 1.78, "between_those_O_Å": 2.74, "nearest_O's_metals": "Zn at 1.98 Å (4 O), In at 2.18 Å (5 O), In at 2.18 Å (6 O)", "Bader_charge_e": 0.6}]}, "search": "31 relaxations at neighbouring places, 52 NEBs and 61 saddles", "hops": [{"hop": "the proton moves to another O", "saddles_on_the_way": 3, "at_the_highest": "H turns on its O", "H_moves_Å": [2.44], "film's_change": {"furthest_move": "O by 0.98 Å", "move_over_0.5_Å": "3 O and 1 Zn", "bonds_broken": "1 In–O and 2 Zn–O", "bonds_made": "3 In–O and 2 Zn–O"}, "saddle": {"its_unstable_mode_moves_most": "H", "hydrogen": [{"nearest_O_Å": 0.964, "next_O_Å": 2.32, "between_those_O_Å": 3.23, "nearest_O's_metals": "Zn at 1.98 Å (4 O), Zn at 2.05 Å (5 O)", "Bader_charge_e": 0.53}], "atoms_within_3.5_Å_of_the_moving_H_xyz": "H 0.00 0.00 0.00; O 0.80 0.36 -0.40; Zn 0.69 -0.50 2.13; O -1.40 -0.71 1.70; Zn 1.74 -1.20 -1.20; Zn 0.16 1.84 -1.65; In -2.40 0.57 0.36; O -2.30 -1.12 -0.94; O 0.64 1.45 2.27; O 0.54 -2.63 -0.89; O -1.81 2.08 -0.97; In -1.50 -2.56 0.45; O -0.76 0.71 -3.08; O 0.17 -2.90 1.72; Si -0.45 2.63 2.08; O -2.01 2.18 1.81", "imaginary_wavenumber_cm⁻¹": 191}, "end": {"hydrogen_is": "a hydroxyl", "hydrogen": [{"nearest_O_Å": 0.994, "next_O_Å": 1.62, "between_those_O_Å": 2.62, "nearest_O's_metals": "Zn at 2.01 Å (5 O), Zn at 2.06 Å (4 O), In at 2.32 Å (6 O)", "Bader_charge_e": 0.62}]}, "end_over_the_start_eV": {"r²SCAN": -0.01, "HSE06": 0.03, "DD-PBE0": 0.04, "HISS": 0.11, "HSE06, relaxed": 0.02}, "barrier_eV": {"r²SCAN": 0.46, "HSE06": 0.53, "DD-PBE0": 0.54, "HISS": 0.62, "HSE06, relaxed": 0.53}, "barrier's_range_across_methods": {"eV": 0.16, "percent_of_their_mean": 30}, "zero-point_change_eV": -0.06, "rates": {"100 °C": {"prefactor_THz": 120.0, "log10_of_the_rate_per_second": {"r²SCAN": 7.9, "HSE06": 6.9, "DD-PBE0": 6.8, "HISS": 5.7, "HSE06, relaxed": 7.0}, "range_in_decades": 2.2, "H's_rate_over_D's": 1.2}, "250 °C": {"prefactor_THz": 100.0, "log10_of_the_rate_per_second": {"r²SCAN": 9.6, "HSE06": 8.9, "DD-PBE0": 8.8, "HISS": 8.0, "HSE06, relaxed": 8.9}, "range_in_decades": 1.6, "H's_rate_over_D's": 1.1}, "400 °C": {"prefactor_THz": 99.0, "log10_of_the_rate_per_second": {"r²SCAN": 10.6, "HSE06": 10.0, "DD-PBE0": 10.0, "HISS": 9.3, "HSE06, relaxed": 10.0}, "range_in_decades": 1.2, "H's_rate_over_D's": 1.1}}}, {"hop": "the proton moves to another O", "saddles_on_the_way": 3, "H_moves_Å": [1.8], "film's_change": {"furthest_move": "O by 1.09 Å", "move_over_0.5_Å": "4 O and 3 Zn", "bonds_broken": "2 In–O and 3 Zn–O", "bonds_made": "4 In–O and 4 Zn–O"}, "saddle": {"its_unstable_mode_moves_most": "H", "hydrogen": [{"nearest_O_Å": 1.219, "next_O_Å": 1.24, "between_those_O_Å": 2.45, "nearest_O's_metals": "Zn at 1.93 Å (4 O), Zn at 2.04 Å (5 O), In at 2.17 Å (6 O)", "Bader_charge_e": 0.6}], "atoms_within_3.5_Å_of_the_moving_H_xyz": "H 0.00 0.00 0.00; O -0.44 0.12 -1.13; O 0.52 -0.02 1.12; Zn 0.62 1.90 0.88; Zn 0.85 -0.98 -2.06; Zn 1.93 -1.32 0.74; O -1.42 1.83 0.87; Zn -1.81 -1.40 -1.10; O -2.01 -1.58 0.82; In -1.77 0.14 2.07; In -2.07 1.55 -1.17; O 2.74 1.24 -0.50; O -0.37 -2.64 -1.80; O 0.91 -2.96 0.96; O 2.57 -1.62 -1.41", "imaginary_wavenumber_cm⁻¹": 810}, "end": {"hydrogen_is": "a hydroxyl", "hydrogen": [{"nearest_O_Å": 0.976, "next_O_Å": 2.15, "between_those_O_Å": 3.13, "nearest_O's_metals": "Zn at 1.99 Å (4 O), Zn at 2.11 Å (5 O), In at 2.25 Å (6 O)", "Bader_charge_e": 0.57}]}, "end_over_the_start_eV": {"r²SCAN": 0.34, "HSE06": 0.36, "DD-PBE0": 0.36, "HISS": 0.42, "HSE06, relaxed": 0.29}, "barrier_eV": {"r²SCAN": 0.53, "HSE06": 0.54, "DD-PBE0": 0.55, "HISS": 0.6, "HSE06, relaxed": 0.53}, "barrier's_range_across_methods": {"eV": 0.07, "percent_of_their_mean": 13}, "zero-point_change_eV": -0.1, "rates": {"100 °C": {"prefactor_THz": 150.0, "log10_of_the_rate_per_second": {"r²SCAN": 7.0, "HSE06": 6.8, "DD-PBE0": 6.8, "HISS": 6.1, "HSE06, relaxed": 7.0}, "range_in_decades": 0.9, "H's_rate_over_D's": 2.9}, "250 °C": {"prefactor_THz": 67.0, "log10_of_the_rate_per_second": {"r²SCAN": 8.7, "HSE06": 8.6, "DD-PBE0": 8.6, "HISS": 8.1, "HSE06, relaxed": 8.7}, "range_in_decades": 0.7, "H's_rate_over_D's": 2.3}, "400 °C": {"prefactor_THz": 43.0, "log10_of_the_rate_per_second": {"r²SCAN": 9.7, "HSE06": 9.6, "DD-PBE0": 9.5, "HISS": 9.1, "HSE06, relaxed": 9.7}, "range_in_decades": 0.5, "H's_rate_over_D's": 2.0}}}, {"hop": "the proton moves to another O", "saddles_on_the_way": 2, "at_the_highest": "H turns on its O", "H_moves_Å": [3.46], "film's_change": {"furthest_move": "O by 1.35 Å", "move_over_0.5_Å": "6 O", "bonds_broken": "3 In–O and 3 Zn–O", "bonds_made": "3 In–O and 2 Zn–O"}, "saddle": {"its_unstable_mode_moves_most": "H", "hydrogen": [{"nearest_O_Å": 0.958, "next_O_Å": 2.04, "between_those_O_Å": 2.73, "nearest_O's_metals": "In at 2.10 Å (5 O), In at 2.13 Å (7 O)", "Bader_charge_e": 0.55}], "atoms_within_3.5_Å_of_the_moving_H_xyz": "H 0.00 0.00 0.00; O 0.37 -0.19 0.86; Zn -0.36 -0.67 -1.84; O 0.92 0.96 -1.54; O -1.97 -0.12 -1.02; In -0.50 1.19 2.19; Zn 1.88 1.79 0.15; O 0.07 2.58 0.63; In 0.27 -2.02 1.95; In -0.56 2.45 -1.43; O -0.29 -3.03 0.06; O 1.09 -1.81 -2.25; In -2.46 -1.94 0.03; O 2.44 -2.21 0.56; Zn 2.24 -0.08 -2.51; O -1.90 -1.84 2.10; O 2.92 0.76 1.56; O -2.52 1.13 2.01; O 0.26 -0.29 3.43", "imaginary_wavenumber_cm⁻¹": 501}, "end": {"hydrogen_is": "a hydroxyl", "hydrogen": [{"nearest_O_Å": 0.985, "next_O_Å": 1.69, "between_those_O_Å": 2.66, "nearest_O's_metals": "Zn at 2.15 Å (4 O), In at 2.20 Å (5 O), In at 2.23 Å (6 O)", "Bader_charge_e": 0.6}]}, "end_over_the_start_eV": {"r²SCAN": 0.14, "HSE06": 0.13, "DD-PBE0": 0.12, "HISS": 0.14, "HSE06, relaxed": 0.12}, "barrier_eV": {"r²SCAN": 1.03, "HSE06": 0.99, "DD-PBE0": 0.98, "HISS": 0.95, "HSE06, relaxed": 0.99}, "barrier's_range_across_methods": {"eV": 0.08, "percent_of_their_mean": 8}, "zero-point_change_eV": 0.0, "other_saddles_that_slow_it": [{"over_r²SCAN's_highest_eV": {"r²SCAN": -0.16, "HSE06": -0.12, "DD-PBE0": -0.11, "HISS": -0.04}, "imaginary_wavenumber_cm⁻¹": 69, "zero-point_change_eV": -0.03, "prefactor_THz": {"100 °C": 36.0, "250 °C": 31.0, "400 °C": 28.0}}], "rates": {"100 °C": {"prefactor_THz": 17.0, "log10_of_the_rate_per_second": {"r²SCAN": -0.7, "HSE06": -0.2, "DD-PBE0": 0.0, "HISS": 0.4, "HSE06, relaxed": -0.2}, "range_in_decades": 1.1, "H's_rate_over_D's": 1.5}, "250 °C": {"prefactor_THz": 18.0, "log10_of_the_rate_per_second": {"r²SCAN": 3.3, "HSE06": 3.7, "DD-PBE0": 3.8, "HISS": 4.0, "HSE06, relaxed": 3.7}, "range_in_decades": 0.7, "H's_rate_over_D's": 1.4}, "400 °C": {"prefactor_THz": 20.0, "log10_of_the_rate_per_second": {"r²SCAN": 5.6, "HSE06": 5.8, "DD-PBE0": 5.9, "HISS": 6.1, "HSE06, relaxed": 5.8}, "range_in_decades": 0.5, "H's_rate_over_D's": 1.3}}, "notes": ["Its rates, and H's over D's (in r²SCAN), count the other saddle given too, while the barrier and the prefactor beside them are those of r²SCAN's highest alone. A height over it is from single points at both saddles, as the search left them, with spin tested only at a narrow gap. Relaxed HSE06 takes HSE06's."]}], "notes": ["It also shifts to and from a neighbouring place, over less than 0.2 eV and with too low a barrier back to count as a hop."]}, {"charge": "−1", "start": {"hydrogen_is": "H on metal", "hydrogen": [{"nearest_O_Å": 2.422, "its_metals": "Zn at 1.60 Å (3 O), Zn at 1.67 Å (4 O)", "Bader_charge_e": -0.44}]}, "search": "40 relaxations at neighbouring places, 15 NEBs and 20 saddles", "ionising": "It can give electrons to the conduction band, as it becomes a hydroxyl. In r²SCAN the lowest such way found has its top 0.89 eV over the start. That is only an upper bound, and has no rate, since the band lies well over its true edge at this k-point.", "hops": [{"hop": "H moves among the metals", "saddles_on_the_way": 3, "H_moves_Å": [2.93], "film's_change": {"furthest_move": "O by 1.14 Å", "move_over_0.5_Å": "6 O and 1 Zn", "bonds_broken": "2 In–O and 4 Zn–O", "bonds_made": "5 In–O"}, "saddle": {"its_unstable_mode_moves_most": "H", "hydrogen": [{"nearest_O_Å": 2.173, "its_metals": "Zn at 1.54 Å (3 O)", "Bader_charge_e": -0.36}], "atoms_within_3.5_Å_of_the_moving_H_xyz": "H 0.00 0.00 0.00; Zn -0.94 -0.80 -0.92; O 1.68 1.27 0.51; Zn 0.24 -1.55 1.69; O 1.15 -2.04 -0.17; Zn 2.31 -0.49 -0.11; O -2.40 0.34 -0.06; Zn -1.45 1.22 1.54; O -0.38 0.07 2.68; O -0.35 2.54 -1.61; O 2.39 0.43 -1.99; O 2.16 -1.03 2.07; In 1.63 0.96 2.55; Zn 1.00 1.58 -2.59; In 0.80 3.09 0.09; O -1.98 -2.58 -0.54; O -1.44 -1.12 -2.77", "imaginary_wavenumber_cm⁻¹": 188}, "end": {"hydrogen_is": "H on metal", "hydrogen": [{"nearest_O_Å": 2.211, "its_metals": "Zn at 1.63 Å (3 O), Zn at 1.63 Å (4 O), Zn at 2.19 Å (5 O)", "Bader_charge_e": -0.43}]}, "end_over_the_start_eV": {"r²SCAN": 0.46, "HSE06": 0.49, "DD-PBE0": 0.48, "HISS": 0.47, "HSE06, relaxed": 0.5}, "barrier_eV": {"r²SCAN": 0.79, "HSE06": 0.77, "DD-PBE0": 0.76, "HISS": 0.73, "HSE06, relaxed": 0.79}, "barrier's_range_across_methods": {"eV": 0.06, "percent_of_their_mean": 8}, "zero-point_change_eV": 0.0, "rates": {"100 °C": {"prefactor_THz": 7.6, "log10_of_the_rate_per_second": {"r²SCAN": 2.3, "HSE06": 2.4, "DD-PBE0": 2.6, "HISS": 3.0, "HSE06, relaxed": 2.2}, "range_in_decades": 0.8, "H's_rate_over_D's": 1.4}, "250 °C": {"prefactor_THz": 8.0, "log10_of_the_rate_per_second": {"r²SCAN": 5.3, "HSE06": 5.4, "DD-PBE0": 5.6, "HISS": 5.9, "HSE06, relaxed": 5.3}, "range_in_decades": 0.6, "H's_rate_over_D's": 1.3}, "400 °C": {"prefactor_THz": 8.2, "log10_of_the_rate_per_second": {"r²SCAN": 7.0, "HSE06": 7.1, "DD-PBE0": 7.2, "HISS": 7.4, "HSE06, relaxed": 7.0}, "range_in_decades": 0.4, "H's_rate_over_D's": 1.2}}}, {"hop": "H moves among the metals", "saddles_on_the_way": 3, "H_moves_Å": [5.28], "film's_change": {"furthest_move": "O by 0.88 Å", "move_over_0.5_Å": "4 O", "bonds_broken": "2 In–O and 2 Zn–O", "bonds_made": "2 In–O"}, "saddle": {"its_unstable_mode_moves_most": "H", "hydrogen": [{"nearest_O_Å": 2.342, "its_metals": "Zn at 1.65 Å (4 O)", "Bader_charge_e": -0.39}], "atoms_within_3.5_Å_of_the_moving_H_xyz": "H 0.00 0.00 0.00; Zn -0.71 1.22 0.85; O 1.11 0.63 1.96; O 1.02 0.81 -1.96; O -1.52 1.43 -1.15; Si 1.81 -0.77 1.49; O 0.67 -1.95 1.40; O -2.15 -0.32 1.29; O -0.86 -1.90 -1.43; In 1.39 -1.26 -1.69; In -2.45 -0.45 -0.75; O 2.55 -0.58 0.01; Si -0.35 1.65 -2.28; In -1.45 -1.93 2.49", "imaginary_wavenumber_cm⁻¹": 78}, "end": {"hydrogen_is": "H on metal", "hydrogen": [{"nearest_O_Å": 2.222, "its_metals": "In at 1.74 Å (5 O), In at 1.91 Å (5 O)", "Bader_charge_e": -0.41}]}, "end_over_the_start_eV": {"r²SCAN": -0.22, "HSE06": -0.3, "DD-PBE0": -0.33, "HISS": -0.42, "HSE06, relaxed": -0.28}, "barrier_eV": {"r²SCAN": 1.44, "HSE06": 1.51, "DD-PBE0": 1.54, "HISS": 1.64}, "barrier's_range_across_methods": {"eV": 0.2, "percent_of_their_mean": 13}, "zero-point_change_eV": -0.05, "rates": {"100 °C": {"prefactor_THz": 32.0, "log10_of_the_rate_per_second": {"HSE06": -6.9, "DD-PBE0": -7.3, "HISS": -8.7}, "range_in_decades": 1.8, "H's_rate_over_D's": 1.3}, "250 °C": {"prefactor_THz": 23.0, "log10_of_the_rate_per_second": {"HSE06": -1.2, "DD-PBE0": -1.5, "HISS": -2.5}, "range_in_decades": 1.3, "H's_rate_over_D's": 1.2}, "400 °C": {"prefactor_THz": 20.0, "log10_of_the_rate_per_second": {"HSE06": 2.0, "DD-PBE0": 1.8, "HISS": 1.0}, "range_in_decades": 1.0, "H's_rate_over_D's": 1.1}}, "notes": ["At the saddle, in r²SCAN, the highest filled level lies over the conduction edge or within 0.3 eV of it, so in a larger cell the band may take its electrons.", "At the saddle, a run in relaxed HSE06 failed."]}]}], "note_on_the_runs": "A run of rough relaxations has up to four, with the time of all and the steps of the longest.", "run_times": ["rough r²SCAN relaxations of a search, in our DFT code, 20 runs (146 atoms): 265 to 1,520 s each on 4 vCPUs (AMD EPYC, Intel Xeon).", "rough r²SCAN bands, with their saddles and descents, in our DFT code, 67 runs (146 atoms): 162 to 8,162 s each on 4 vCPUs (AMD EPYC, Intel Xeon).", "r²SCAN saddle search and single point, in our DFT code, 6 runs (146 atoms): 166 to 667 s each on 8 vCPUs (AMD EPYC, Intel Xeon).", "single points in HSE06, DD-PBE0, HISS, with the search for lower states, in our DFT code, 10 runs (146 atoms): 37 to 92 s each on one H100.", "HSE06 saddle search and single point, in our DFT code, 4 runs (146 atoms): 25 to 27 s each on one H100.", "r²SCAN relaxation and single point, in our DFT code, 5 runs (146 atoms): 178 to 440 s each on 8 vCPUs (AMD EPYC, Intel Xeon).", "HSE06 relaxation and single point, in our DFT code, 5 runs (146 atoms): 20 to 31 s each on one H100.", "the whole cell's rough r²SCAN force constants, by finite differences, in our DFT code, 8 runs (146 atoms): 117 to 157 s each on one H100.", "single points in r²SCAN, HSE06, DD-PBE0, HISS, with the search for lower states, in our DFT code, 2 runs (146 atoms): 43 to 46 s each on one H100."]}